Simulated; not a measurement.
{"formula": "La3Al4Ge2", "space_group": "C2/m", "property": "electric field gradients and quadrupole couplings", "method": {"name": "r²SCAN", "program": "dft", "known_error": "In our tests on 74 crystals, 83 quadrupole couplings of various elements lay typically 10% from the measured ones, and within 25% four times in five, though small ones can be far off."}, "notes": ["The gradients are for atoms at rest. Vzz is the tensor's principal value of largest size. A coupling is the size of eQVzz/h, for the isotope's tabulated quadrupole moment Q (Stone, IAEA, INDC(NDS)-0833, 2021). A site's number counts its element's sites in the structure's order."], "caution": "Some of these results are doubtful; see the notes after them.", "structure": {"cell": {"a": 11.689, "b": 4.332, "c": 8.749, "beta": 99.17}, "sites": [["La", "2a", 0, 0, 0], ["La", "4i", 0.3326, 0, 0.3348], ["Al", "4i", 0.0501, 0, 0.3829], ["Al", "4i", 0.274, 0, 0.94], ["Ge", "4i", 0.3868, 0, 0.7205]], "relaxed_in": "r²SCAN", "starting_structure": "a calculated one from the Alexandria database"}, "values": {"sites": {"La1": {"Vzz_1e21_V_per_m2": -5.32, "asymmetry": 0.58, "isotope": "139La", "quadrupole_coupling_size_MHz": 26.5, "highest_NQR_line_MHz": 5.48}, "La2": {"Vzz_1e21_V_per_m2": 4.22, "asymmetry": 0.57, "isotope": "139La", "quadrupole_coupling_size_MHz": 21.0, "highest_NQR_line_MHz": 4.35}, "Al1": {"Vzz_1e21_V_per_m2": 1.02, "asymmetry": 0.24, "Vzz_axis": "along b", "isotope": "27Al", "quadrupole_coupling_size_MHz": 3.62, "highest_NQR_line_MHz": 1.07}, "Al2": {"Vzz_1e21_V_per_m2": -1.01, "asymmetry": 0.42, "Vzz_axis": "along b", "isotope": "27Al", "quadrupole_coupling_size_MHz": 3.57, "highest_NQR_line_MHz": 1.04}, "Ge": {"Vzz_1e21_V_per_m2": -2.97, "asymmetry": 0.1, "isotope": "73Ge", "quadrupole_coupling_size_MHz": 14.1, "highest_NQR_line_MHz": 2.35}}}, "ground_state": {"method": "r²SCAN", "program": "dft", "energy_above_hull_meV_per_atom": 7, "magnetic_order": "none"}, "notes_on_the_results": {"notes": ["By Löwdin's projections, Al1's p orbital along the axis of Vzz holds 0.66 electrons, and the two across it 0.80 each on average; Al2's p orbital along the axis of Vzz holds 0.78 electrons, and the two across it 0.77 each on average. These counts move charge from anions to cations, so they compare only between sites with like neighbours, and to about 0.03 electron. In our tests an imbalance of under 0.2 electron followed the gradient poorly.", "At La1, La2 and Ge, a coarser mesh of k-points may change the gradient by up to a quarter, or by 0.04 × 10²¹ V/m² where it is small."]}, "run_times": {"this_property": ["r²SCAN single point with electric field gradients, 2 runs (9 atoms): 14 s (960 k-points) and 27 s (1,920 k-points) on 16 vCPUs (AMD EPYC).", "r²SCAN single point (9 atoms, 450 k-points): 16 s on 16 vCPUs (Intel Xeon).", "Together these used 15 vCPU-minutes."]}}